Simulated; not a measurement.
{"formula": "Ca3NTe", "space_group": "Pm-3m", "property": "band gap", "method": {"name": "HSE06, without phonons or spin–orbit coupling", "program": "dft", "known_error": "In our tests HSE06 left no gap in two magnets that are measured to have one of about 1 eV or more."}, "notes": ["The calculation keeps the crystal's symmetry, so it could miss a gap that needs orbitals or charges to order, or atoms to pair."], "caution": "The crystal's structure or ground state is in some doubt; see the notes after the results.", "structure": {"cell": {"a": 4.847}, "sites": [["Ca", "3c", 0, 0.5, 0.5], ["N", "1b", 0.5, 0.5, 0.5], ["Te", "1a", 0, 0, 0]], "relaxed_in": "r²SCAN", "starting_structure": "a calculated one from the Alexandria database"}, "values": {"band_gap_eV": 0.0}, "ground_state": {"method": "r²SCAN", "program": "dft", "energy_above_hull_meV_per_atom": 115, "band_gap_eV": 0.0, "band_gap_with_spin_orbit_eV": 0.0, "magnetic_order": "ferromagnetic", "kind_of_order_is_decided_in_this_method": false}, "notes_on_the_results": {"notes": ["Neither spin has a gap at the Fermi level in HSE06.", "The remaining notes are on the crystal's structure and ground state.", "The magnetic order is undecided, since the lowest states are too close to rank with confidence. DFT often gives a metal weak moments that the real one lacks, so this one's may not be real."]}, "run_times": {"this_property": ["HSE06 single point with band energies (5 atoms, 128 k-points, bands at 3 k-points, spin-polarised): 33 s on 16 vCPUs (AMD EPYC)."]}}